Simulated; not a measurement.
{"formula": "Hf2CrAl3", "space_group": "P6_3/mmc", "property": "magnetic moments under pressure", "method": {"name": "r²SCAN, from cells of slightly less and more volume with the shape and atoms relaxed, at 0 K", "program": "dft", "known_error": "In our tests of r²SCAN on three strongly magnetic metals, the net moment's fall with pressure was within 12% of the measured one in two of them, but three times too small in YFe₂, and in 29 crystals whose d ln m/d ln V was 1 or more, another meta-GGA found no magnetic order in half, and typically differed by a factor of two in the rest."}, "notes": ["The values leave out spin–orbit coupling.", "The remaining notes are on the crystal's structure and ground state.", "r²SCAN can give a metal moments that are too large, or that the real one lacks, and can choose the wrong order."], "structure": {"cell": {"a": 5.285, "c": 8.513}, "sites": [["Hf", "4f", "1/3", "2/3", 0.0553], ["Cr", "2a", 0, 0, 0], ["Al", "6h", 0.8305, 0.661, 0.25]], "relaxed_in": "r²SCAN", "starting_structure": "a calculated one from the Alexandria database"}, "values": {"log_moment_slope_with_log_volume": 0.87, "hydrostatic_bulk_modulus_GPa": 123}, "ground_state": {"method": "r²SCAN", "program": "dft", "energy_above_hull_meV_per_atom": 0, "magnetic_order": "ferromagnetic"}, "notes_on_the_results": {"notes": ["With 2% less and more volume (steps of 0.02 in ln V), and the shape and atoms relaxed, in the same magnetic order, the pressure changes by +2.56 and −2.37 GPa, which is a bulk modulus of 123 GPa. Each 1% of volume changes a by 0.34% and c by 0.32%.", "The integral of the spin density's size, which is 0.81 μB per atom, changes by −1.79% when squeezed and by +1.69% when stretched, so d ln m/d ln V is 0.87. The net moment changes by −0.049 and +0.042 μB per formula unit."]}, "run_times": {"this_property": ["r²SCAN relaxation in a fixed cell, 5 runs (12 atoms, 600 k-points, spin-polarised): from 19 s (1 step) to 72 s (2 steps) on 16 vCPUs, summing to 3.2 min."]}}